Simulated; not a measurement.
{"fragment": "PtF3", "formula": "PtF3", "face": "PtSi(011)", "about": "Part of a network of reactions for the thermal atomic layer deposition of PtSi on itself. The slab was cut from the crystal at rev-vdW-DF2's lattice (a = 5.657, b = 3.626, c = 5.967 Å), and is 8.2 Å thick, with its lowest 50% of atoms held and Si outermost. In rev-vdW-DF2 it had the lowest surface energy of 37 endings of 9 low-index faces that aren't polar, each in its smallest cell, at chemical potentials midway between those of the film's equilibria with its two neighbouring solids. In rev-vdW-DF2's tests of this slab with Cl, CO and an adatom, a finer k-mesh than the energies' moved an energy of adsorption by up to 0.02 eV (1.4%), and more held layers by 0.11 eV (9.7%), where the percentages are of those energies' mean size.", "method": "Plane-wave PAW DFT. rev-vdW-DF2 made the structures and vibrations, from starts that learned potentials proposed, and r²SCAN+rVV10, optB88-vdW and RPBE are single points on those structures. optB88-vdW is close kin to rev-vdW-DF2, so their agreement shows little, and RPBE has no dispersion, so it binds large fragments too weakly. A star marks what is adsorbed. Each fragment is alone in its cell on a clean face, where a film that grows is crowded and rough. Energies are electronic, with no zero-point energy unless they say so. The slab is Pt48Si48, with its lowest 48 atoms held, in a cell of 1.58 nm² by 25 Å, with a dipole correction. Its k-mesh is 2×2 shifted for structures and 2×2 shifted for energies, which are extrapolated from a Gaussian smearing of 0.2 eV. Each energy had a search for lower electronic states. rev-vdW-DF2's also tested for a magnet, and the other methods have spin only where it found one. Free molecules and solids were relaxed in rev-vdW-DF2 too, in cells and meshes of their own, and each method has one cutoff for them and the slab. Atoms count as bonded within 1.22 times the sum of their covalent radii plus 0.1 Å, and hollows of different stacking aren't told apart. Wavenumbers are with the slab held still, so by the reduced mass the stretch of a bond to one of its atoms is too low, by up to about half where that atom is much the lighter.", "search": "The learned potential PET-MAD relaxed 112 starts, which were made by docking it at random sites. It then tried 64 changes to the lowest. Another learned potential relaxed 144 more starts. DFT relaxed 5 of the proposed structures.", "known_errors": ["Against 9 binding energies of H, O and small molecules on Ru, Rh and Ir, derived from measurements, the mean absolute error was 0.33 eV (29% of the mean size) in rev-vdW-DF2, 0.49 (43%) in r²SCAN+rVV10, 0.33 (29%) in optB88-vdW and 0.29 (25%) in RPBE. In rev-vdW-DF2, all of them were too strong. RPBE's error is mostly that of NH₃ and two alkanes, which it binds too weakly or not at all. In rev-vdW-DF2, 7 differences between them of over 0.2 eV (0.61 on average) were 25% off, and 100% had the right sign. So rev-vdW-DF2 missed our pass mark (0.2 eV and 25%, with differences under 50% off and 85% right in sign). Trends between faces are barely tested. No measured case had a halogen, a precursor or a large ligand, or was on Mo or a compound.", "In all 26 whole reactions that were checked against tabulated enthalpies (of metal halides, carbonyls and RuO₄), all four methods put the way from the gaseous precursor to the film too far uphill, by a mean 1.6 to 1.9 eV a molecule (47% to 57% of the mean size). Their spread doesn't show this error, and how it's shared among the steps is unknown.", "A random 75 early fragments were searched again, about three times as hard and from another seed. In rev-vdW-DF2 that found a state over 0.1 eV lower (3% of a mean formation energy) in 6 of them, by at most 0.8 eV. The larger ones among them had had about 50 to 65 starts on PET-MAD, where later ones have 112."], "first_starts_that_became_something_else_on_PET-MAD": {"PtF* + 2 F*": 38, "PtF2* + F*": 36, "Pt* + 3 F*": 27}, "adsorption_energy_eV": {"reaction": "PtF3(g) → PtF3*", "unpaired_electrons_in_the_gas": 1, "rev-vdW-DF2": -5.25, "r²SCAN+rVV10": -5.74, "optB88-vdW": -5.31, "RPBE": -4.35, "range": "1.39 eV, 27% of their mean size (0.49 eV without RPBE)", "signs": "agree"}, "formation_energy_eV": {"reaction": "Pt(solid) + 3 HF(g) → PtF3* + 1.5 H2(g)", "rev-vdW-DF2": 0.5, "r²SCAN+rVV10": 0.19, "optB88-vdW": 0.2, "RPBE": 0.8, "range": "0.61 eV, 144% of their mean size (0.31 eV without RPBE)", "signs": "agree"}, "desorption": {"about": "Whole, by detailed balance with an ideal gas, assuming that every collision sticks with no barrier, on 15 sites a nm². It may react sooner. The adsorbate's atoms vibrate harmonically on a rigid slab, with imaginary modes and those under 50 cm⁻¹ raised to that, which understates the entropy of what is loosely bound.", "°C": [200, 300, 400], "rev-vdW-DF2_zero_point_change_on_adsorbing_eV": 0.03, "free_energy_of_adsorption_at_10_Pa_eV": {"rev-vdW-DF2": [-3.85, -3.58, -3.3], "r²SCAN+rVV10": [-4.35, -4.08, -3.8], "optB88-vdW": [-3.92, -3.64, -3.37], "RPBE": [-2.95, -2.68, -2.4]}, "log10_rate_constant_per_s": {"rev-vdW-DF2": [-37.3, -27.8, -21.1], "r²SCAN+rVV10": [-42.7, -32.2, -24.8], "optB88-vdW": [-38.1, -28.4, -21.6], "RPBE": [-27.8, -19.9, -14.4], "range": [14.9, 12.3, 10.4], "range_without_RPBE": [5.4, 4.4, 3.7]}}, "in_rev-vdW-DF2": {"bonded": "Pt to 1 Pt and 1 Si; F to 1 Si", "bonds_to_the_slab_Å": {"Pt1–Si(s)": [2.28], "Pt1–Pt(s)": [2.78], "F2–Si(s)": [1.67]}, "own_bonds_Å": {"Pt1–F2": 2.33, "Pt1–F3": 1.93, "Pt1–F4": 1.99}, "bader_charge_e": -1.6, "bader_charges_e": {"Pt1": 0.38, "F2": -0.81, "F3": -0.55, "F4": -0.62}, "work_function_eV": {"clean": 5.07, "with_it": 5.86}, "d_band_centre_of_the_bonded_atoms_when_clean_eV": -3.52, "largest_move_of_a_slab_atom_Å": 0.16, "wavenumbers_cm-1": "35 50 75 103 120 141 158 188 194 494 530 543", "poses_and_their_eV_above_it_on_the_structures_mesh": [["Pt to 1 Pt and 1 Si; F to 1 Si", 0.0], ["Pt to 1 Pt and 1 Si; F to 1 Si", 0.15], ["Pt to 1 Pt and 1 Si; F to 1 Si", 0.36]], "structure_Å": "Pt1 0.00 0.00 1.61; F2 0.47 -2.28 1.50; F3 -0.57 1.84 1.76; F4 -1.49 -0.66 2.75; Pt(s) -0.48 -0.58 -1.07; Si(s) 1.57 0.59 0.06; Si(s) 0.37 -2.65 -0.13"}, "doubts": ["Some of these results are doubtful; see the notes after them."], "notes_on_the_results": {"doubts": ["In DFT 1 of its 5 starts didn't stay whole, and the lowest of those became PtF2* + F*, so this minimum may be a high and short-lived one, whose energy is no guide to how strongly the face binds it."]}, "run_times": ["a search for a fragment's poses with the learned potential PET-MAD (100 atoms): 728 s on 16 vCPUs (AMD EPYC).", "relaxations with a learned potential, and not DFT (100 atoms): 26 s on one shared H100.", "rev-vdW-DF2 relaxation of a slab, 6 runs (96 to 100 atoms): 43 to 861 s each on 16 vCPUs (AMD EPYC, Intel Xeon).", "rev-vdW-DF2 single point on a slab, with a search for lower electronic states, 3 runs (96 to 100 atoms): 25 to 343 s each on 16 vCPUs (AMD EPYC).", "r²SCAN+rVV10 single point on a slab, with a search for lower electronic states, 2 runs (96 to 100 atoms): 137 to 247 s each on 16 vCPUs (AMD EPYC).", "optB88-vdW single point on a slab, with a search for lower electronic states, 2 runs (96 to 100 atoms): 42 to 80 s each on 16 vCPUs (AMD EPYC).", "RPBE single point on a slab, with a search for lower electronic states, 2 runs (96 to 100 atoms): 25 to 36 s each on 16 vCPUs (AMD EPYC).", "rev-vdW-DF2 force constants of an adsorbate by finite differences in the DFT code (100 atoms): 986 s on 16 vCPUs (Intel Xeon)."]}